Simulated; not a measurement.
{"formula": "K3AlSb2", "space_group": "Ibam", "property": "electric field gradients and quadrupole couplings", "method": {"name": "r²SCAN+rVV10", "program": "dft", "known_error": "In our tests on 74 crystals, 83 quadrupole couplings of various elements lay typically 10% from the measured ones, and within 25% four times in five, though small ones can be far off."}, "notes": ["The gradients are for atoms at rest. Vzz is the tensor's principal value of largest size. A coupling is the size of eQVzz/h, for the isotope's tabulated quadrupole moment Q (Stone, IAEA, INDC(NDS)-0833, 2021). A site's number counts its element's sites in the structure's order.", "Spin–orbit coupling is left out, which can move the gradients at and beside Sb. In our tests it moved some heavy elements' by next to nothing, and Bi's in Bi₂Se₃ by over half.", "The remaining notes are on the crystal's structure and ground state.", "The gap in r²SCAN+rVV10 is typically 20 to 30% too narrow, by our tests."], "values": {"sites": {"K1": {"Vzz_1e21_V_per_m2": -2.88, "asymmetry": 0.48, "isotope": "39K", "quadrupole_coupling_size_MHz": 4.2, "highest_NQR_line_MHz": 2.18}, "K2": {"Vzz_1e21_V_per_m2": -2.23, "asymmetry": 0.58, "isotope": "39K", "quadrupole_coupling_size_MHz": 3.26, "highest_NQR_line_MHz": 1.72}, "Al": {"Vzz_1e21_V_per_m2": -0.164, "asymmetry": 0.06, "isotope": "27Al", "quadrupole_coupling_size_MHz": 0.58, "highest_NQR_line_MHz": 0.174}, "Sb": {"Vzz_1e21_V_per_m2": -17.0, "asymmetry": 0.26, "Vzz_axis": "at 89° to its shortest bond (to Al)", "isotope": "121Sb", "quadrupole_coupling_size_MHz": 223, "highest_NQR_line_MHz": 66.1}}}, "structure": {"cell": {"a": 8.394, "b": 14.85, "c": 7.105}, "sites": [["K", "4a", 0, 0, 0.25], ["K", "8j", 0.1977, 0.3234, 0], ["Al", "4b", 0.5, 0, 0.25], ["Sb", "8j", 0.1857, 0.5941, 0]], "relaxed_in": "r²SCAN+rVV10", "starting_structure": "a calculated one, made by putting other elements into a structure from the Materials Project or the Crystallography Open Database and relaxing it with the learned potential PET-OMat"}, "ground_state": {"method": "r²SCAN+rVV10", "program": "dft", "energy_above_hull_meV_per_atom": 0, "magnetic_order": "none"}, "notes_on_the_results": {"notes": ["By Löwdin's projections, Sb's p orbital along the axis of Vzz holds 1.65 electrons, and the two across it 1.33 each on average. These counts move charge from anions to cations, so they compare only between sites with like neighbours, and to about 0.03 electron. In our tests such counts followed large changes of a gradient, but not always those of about 10%."]}, "run_times": {"this_property": ["r²SCAN+rVV10 single point with electric field gradients (12 atoms, 96 k-points): 34 s on 4 vCPUs (Intel Xeon).", "r²SCAN+rVV10 single point (12 atoms, 96 k-points): 66 s on 4 vCPUs (Intel Xeon).", "Together these used 6.7 vCPU-minutes."]}}